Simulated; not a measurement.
{"reaction": "WCl5(OMe) → WCl5 + OMe", "what": "Loss of OMe from pentachloro(methoxo)tungsten as a radical, in the gas", "ligands": {"OMe": "methoxo"}, "about": "Each species is calculated as one uncharged molecule in vacuum, in its lowest form found, whatever its form in a real solid, liquid or vapour. Molecules are chosen to fill series, and some have never been made.", "series": ["Loss of X from WCl5X as a radical, in the gas", "Loss of OMe from W(OMe)Z5 as a radical, in the gas"], "method": {"program": "The DFT code, in Gaussian basis sets, with all electrons and scalar relativity (X2C).", "structures": "Shapes, conformers and spins were searched with the learned potential OrbMol-v2. The lowest few of each spin were then relaxed in PBE0-D3(BJ), which also gave the harmonic vibrations. That used x2c-TZVPPall on C and H, and the energies' basis on other atoms.", "energies": "Single points on those structures, each with a search for lower electronic states, in x2c-TZVPPall (quadruple zeta from K on) with added diffuse functions, and with no counterpoise correction. Open shells are unrestricted, and so is a singlet where that lowers it. Each species has the spin that is lowest in ωB97M-V, which is the main method. ωB97M(2) is a double hybrid. Its second-order term can fail badly for a partly filled d shell, above all in the first row.", "CCSD(T)": "On restricted Hartree–Fock orbitals, in x2c-TZVPPall, plus MP2's change on going to x2c-QZVPPall with added diffuse functions. Hf to Hg instead have cc-pwCVTZ-PP and cc-pwCVQZ-PP, with core potentials. The valence is correlated, with any shells just under it, and the rest is frozen. It isn't extrapolated to a complete basis.", "thermal_terms": "An ideal gas at 1 bar, of rigid rotors with PBE0-D3(BJ)'s unscaled harmonic vibrations. The entropy of modes under about 100 cm⁻¹ is damped by Grimme's formula. Only one conformer counts, so entropies and free energies of floppy molecules are rough. All the methods share these terms, and the spin–orbit shift.", "charges_and_bond_orders": "Intrinsic charges and spin populations come from the DFT code's own form of intrinsic atomic orbitals, and bond orders are Wiberg–Mayer indices in similar orbitals.", "spin_orbit_coupling": "Its shift is that of self-consistent two-component PBE0, in a triple-zeta basis with spin–orbit core potentials on heavy atoms. A light degenerate radical has its first-order lowering instead, and a free F, Cl or Br atom has its hydride's shift plus that lowering (an atom's from the DFT code's built-in PBE atom)."}, "check_against_measurements": "This reaction counts as unchecked, as the check had too few cases like it. On 30 measured transition metals' bond enthalpies (nearly all to F, Cl or methyl, and none of them to Zr or Hf), ωB97M-V is off by a mean of 18 kJ/mol (4.8%), and passes the marks that were set beforehand.", "check_of_the_search": "Of 139 random reactions that were searched again, with 2.5 times the effort and other random starts, 0 of 263 species and 2 of 32 saddles came out over 4 kJ/mol lower. The largest fall in a barrier was 41 kJ/mol (13%). The reaction enthalpies moved by a mean of 0.1 kJ/mol (0.04%). That leaves out 1 whose repeat hadn't ended.", "doubts": ["WCl5 has a degenerate ground state, whose spin–orbit lowering (about 13 kJ/mol to first order) is treated only roughly, and may be missed in part or wholly. Every method shares that error.", "Some of these results are doubtful; see the notes after them."], "products_less_reactants": {"enthalpy_at_298_K_kJ_per_mol": {"ωB97M-V": 244.3, "PBE0-D3(BJ)": 256.4, "r²SCAN-D4": 280.1, "ωB97M(2)": 278.1, "CCSD(T)": 276.4}, "agreement": "The 5 values agree on its sign. They span 36 kJ/mol, or 15% of ωB97M-V's.", "its_parts_kJ_per_mol": {"ωB97M-V electronic energy": 268.1, "spin–orbit shift": -10.4, "PBE0-D3(BJ) zero-point energy": -16.5, "heating to 298 K": 3.0}, "PBE0-D3(BJ)_entropy_at_298_K_J_per_mol_K": 172, "ωB97M-V_Gibbs_energy_at_1_bar_kJ_per_mol": {"298 K": 193, "500 K": 158, "700 K": 124}, "D3(BJ)_dispersion's_part_of_PBE0's_value_kJ_per_mol": 14.7}, "the_broken_bond_in_PBE0-D3(BJ)": {"ligand": "OMe", "distances_Å": {"W–O": 1.814}, "bond_order": 1.13, "relaxed_force_constant_N_per_m": 467, "ligand's_intrinsic_charge_e": -0.08, "ligand's_Bader_charge_e": -0.34, "electronic_energy_to_part_the_unrelaxed_fragments_kJ_per_mol": 389, "their_relaxation_afterwards_kJ_per_mol": {"the rest": -102, "the ligand": -5}}, "ceilings_on_the_rate": {"method": "A rough ceiling, as no path was searched: the equilibrium constant, times the rate at which the two products would rejoin if every collision of hard spheres 5 Å across did so, and at most kT/h. A barrier to rejoining, a change of spin or the need to line up makes the real rate lower, perhaps by powers of ten. It's the forward rate alone, in the high-pressure limit, so a small molecule at a reactor's pressure can be far slower, and a surface far faster. The rates aren't checked against measurements, and an error of 10 kJ/mol changes one 8-fold at 300 °C. The methods share their entropies, whose error can be tenfold too, and isn't in the spread.", "200 °C": {"log10_of_the_rate_per_s": {"ωB97M-V": -8.1, "PBE0-D3(BJ)": -9.4, "r²SCAN-D4": -12.0, "ωB97M(2)": -11.8, "CCSD(T)": -11.6}, "spread_across_methods_in_powers_of_ten": 4.0, "in_ωB97M-V": {"set_by": "the products' parting", "ΔH_kJ_per_mol": 243, "log10_of_the_prefactor_of_exp(−ΔH/RT)_per_s": 18.7}}, "300 °C": {"log10_of_the_rate_per_s": {"ωB97M-V": -3.4, "PBE0-D3(BJ)": -4.5, "r²SCAN-D4": -6.7, "ωB97M(2)": -6.5, "CCSD(T)": -6.4}, "spread_across_methods_in_powers_of_ten": 3.3, "in_ωB97M-V": {"set_by": "the products' parting", "ΔH_kJ_per_mol": 242, "log10_of_the_prefactor_of_exp(−ΔH/RT)_per_s": 18.6}}, "400 °C": {"log10_of_the_rate_per_s": {"ωB97M-V": -0.2, "PBE0-D3(BJ)": -1.1, "r²SCAN-D4": -3.0, "ωB97M(2)": -2.8, "CCSD(T)": -2.7}, "spread_across_methods_in_powers_of_ten": 2.8, "in_ωB97M-V": {"set_by": "the products' parting", "ΔH_kJ_per_mol": 241, "log10_of_the_prefactor_of_exp(−ΔH/RT)_per_s": 18.5}}}, "species": [{"species": "WCl5(OMe)", "name": "pentachloro(methoxo)tungsten", "formula": "CH3Cl5OW", "spin": "singlet", "starts_relaxed": {"by the learned potential": 24, "by DFT, until clearly higher": 1}, "in_PBE0-D3(BJ)": {"bonds_to_the_centre": [{"ligand": "Cl", "count": 3, "distances_Å": {"W–Cl": 2.285}, "bond_order": 0.9, "relaxed_force_constant_N_per_m": 226, "ligand's_intrinsic_charge_e": -0.26}, {"ligand": "Cl", "count": 2, "distances_Å": {"W–Cl": 2.321}, "bond_order": 0.84, "relaxed_force_constant_N_per_m": 193, "ligand's_intrinsic_charge_e": -0.3}, {"ligand": "OMe", "count": 1, "distances_Å": {"W–O": 1.814}, "bond_order": 1.13, "relaxed_force_constant_N_per_m": 467, "ligand's_intrinsic_charge_e": -0.08}], "angles_degrees": {"Cl–W–Cl": [87, 89, 90, 91, 92, 179], "Cl–W–O": [86, 95, 170]}, "centre's_charge_e": {"intrinsic": 1.47, "Bader": 2.73}, "dipole_moment_D": 3.74, "highest_filled_level_eV": -8.74, "orbital_gap_eV": 3.97, "zero_point_energy_kJ_per_mol": 128.9, "entropy_at_298_K_J_per_mol_K": 468, "strongest_harmonic_infrared_bands_[cm⁻¹,km/mol]": [[350, 61], [369, 300], [583, 77], [1153, 150], [1175, 136]], "atoms_Å": "W 0.000 0.000 0.000; Cl 0.510 0.234 -2.215; Cl -2.239 0.264 -0.397; Cl -0.545 -0.284 2.238; Cl -0.118 -2.260 -0.316; Cl 0.107 2.302 0.267; C 2.638 0.472 1.487; O 1.729 -0.016 0.550; H 2.316 0.147 2.481; H 3.628 0.081 1.257; H 2.632 1.565 1.437"}}, {"species": "WCl5", "name": "tungsten pentachloride", "formula": "Cl5W", "spin": "doublet", "⟨S²⟩_in_ωB97M-V": 0.755, "starts_relaxed": {"by the learned potential": 16, "by DFT, until clearly higher": 6}, "in_PBE0-D3(BJ)": {"bonds_to_the_centre": [{"ligand": "Cl", "count": 2, "distances_Å": {"W–Cl": 2.3}, "bond_order": 0.88, "relaxed_force_constant_N_per_m": 226, "ligand's_intrinsic_charge_e": -0.32}, {"ligand": "Cl", "count": 2, "distances_Å": {"W–Cl": 2.233}, "bond_order": 1.04, "relaxed_force_constant_N_per_m": 250, "ligand's_intrinsic_charge_e": -0.21}, {"ligand": "Cl", "count": 1, "distances_Å": {"W–Cl": 2.219}, "bond_order": 1.07, "relaxed_force_constant_N_per_m": 264, "ligand's_intrinsic_charge_e": -0.18}], "angles_degrees": {"Cl–W–Cl": [89, 91, 116, 122, 177]}, "centre's_charge_e": {"intrinsic": 1.24, "Bader": 2.3}, "centre's_intrinsic_spin_population": 0.86, "dipole_moment_D": 0.67, "highest_filled_level_eV": -6.97, "orbital_gap_eV": 2.32, "zero_point_energy_kJ_per_mol": 17.0, "entropy_at_298_K_J_per_mol_K": 407, "strongest_harmonic_infrared_bands_[cm⁻¹,km/mol]": [[120, 22], [369, 156], [397, 149], [417, 9], [426, 81]], "atoms_Å": "W 0.000 0.000 0.000; Cl 0.737 0.326 -2.154; Cl -2.106 0.159 -0.725; Cl -0.787 -0.233 2.148; Cl 1.057 -1.947 0.122; Cl 0.979 1.917 0.596"}}, {"species": "OMe", "name": "methoxyl radical", "formula": "CH3O", "smiles": "C[O]", "spin": "doublet", "⟨S²⟩_in_ωB97M-V": 0.754}], "notes_on_the_results": {"doubts": ["ωB97M-V's reaction energy is 32 kJ/mol below CCSD(T)'s 300 (both electronic), so the main value is unsure."]}, "run_times": ["search over shapes, conformers and spins, with the learned potential OrbMol-v2, 3 runs (5 to 11 atoms): 15 to 46 s each on 4 vCPUs (AMD EPYC).", "PBE0-D3(BJ) relaxations and vibrations, in the DFT code (11 atoms): 379 s on 8 vCPUs (AMD EPYC).", "single points in four functionals, with PBE0's charges and bond orders, in the DFT code (11 atoms): 139 s on 8 vCPUs (AMD EPYC).", "PBE0-D3(BJ) relaxations and vibrations, in the DFT code, 2 runs (5 to 6 atoms): 26 to 1,772 s each on 4 vCPUs (AMD EPYC).", "single points in four functionals, with PBE0's charges and bond orders, in the DFT code, 2 runs (5 to 6 atoms): 17 to 186 s each on 4 vCPUs (AMD EPYC).", "PBE0 single points without and with spin–orbit coupling, in the DFT code (11 atoms): 27 s on 8 vCPUs (AMD EPYC).", "CCSD(T) in a triple-zeta basis, and MP2 in a quadruple-zeta one, in the DFT code, 2 runs (6 to 11 atoms): 441 to 639 s each on 16 vCPUs (AMD EPYC).", "PBE0 single points without and with spin–orbit coupling, in the DFT code, 2 runs (5 to 6 atoms): 7 to 89 s each on 4 vCPUs (AMD EPYC).", "CCSD(T) in a triple-zeta basis, and MP2 in a quadruple-zeta one, in the DFT code (5 atoms): 16 s on 4 vCPUs (AMD EPYC).", "PBE0-D3(BJ) single points of the two unrelaxed fragments, in the DFT code (6 atoms): 85 s on 4 vCPUs (AMD EPYC)."]}